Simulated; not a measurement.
{"title": "The residual resistivity of Ta (bcc) with Mg on sites of Ta, 12.0 for each 100 of all its sites", "composition, at.%": {"Ta": 88.0, "Mg": 12.0}, "the perfect crystal": "Ta (bcc), Im-3m (229)", "series": ["The residual resistivity of Ta (bcc) with Mg on sites of Ta", "The residual resistivity of Ta (bcc) with defects, about 12 for each 100 of all the crystal's sites", "The residual resistivity of metals with Mg on sites of the host, about 12 for each 100 of all the crystal's sites"], "method": "The Kubo–Greenwood formula, summed by our own script on the levels and velocities of plane-wave PAW DFT in VASP 6.6.1, in r²SCAN, PBEsol and LDA, all on structures that PBEsol relaxed at 400 eV on 2×2×2 k-points. Each method has one self-consistent run on each cell, on 8 other inequivalent k-points, at 400 eV, with a Gaussian smearing of 0.1 eV and the PBE PAW datasets Mg and Ta. The runs have no spin, and no moments were tried. A periodic cell conducts perfectly by itself, so each one's conductivity, as a mean over directions, was summed with an added scattering rate η of 0.1 to 0.5 eV (a Lorentzian's half width), and fitted to 1/(ρ + aη) + cη. The result is the cells' mean ρ, and the extrapolation is our own. The atoms are at rest, so it leaves out phonons, as well as grain boundaries, surfaces, spin–orbit coupling and localisation beyond the cell.", "structures found by": "Three supercells of different shapes each had 200 Ta sites. In each, 24 random Ta atoms were replaced by Mg. Each cell was shaken and relaxed on the learned potential PET-MAD, and PBEsol then relaxed its atoms and its cell. The disorder is frozen in, and wasn't annealed. We didn't calculate whether the crystal would hold so much, or would hold it in this form, so a real film may instead have other defects, clusters or a second phase.", "our tests": "We compared about 680 of our results with about 3 defects for each 100 sites, in PBEsol, with the dilute limit by another method and program, which they needn't match exactly. In hosts with ample carriers, about 530 defects with no spin gave a median of 0.99 times that limit, with four fifths between 0.78 and 1.22 times, and all between 0.3 and 2.5. Another 70 weak scatterers, whose limit is under 5 µΩ·cm, gave 0.8 to 2.3 times, and 34 that were run with spin 0.2 to 1.9. In semimetals and other hosts with few carriers, 46 gave 0.1 to 3.3 times. That leaves out the cases that we call unresolved and ten whose guests lay in another place, and no larger amount was compared. The functionals share these errors, so their spread is no bound on them.", "lab check": "This method narrowly passed its lab check on crystals. r²SCAN (or PBEsol, for three with moments) was off by a factor of 1.32 on average, where our limit for passing is 1.35, against the measured residual resistivities of 21 crystals with 2 to 26% of vacancies or solutes. It gave 0.6 to 1.3 times the measured value, but 3.5 times for one nitride whose perfect crystal is unstable. It put in the right order all ten pairs that differ only in amount, and whose measured values differ by over 20%. None had interstitials or exchanged atoms, and none was of NiAl, TiN, Ru, Mo, Rh or Ir.", "results": {"r²SCAN": {"the residual resistivity, in µΩ·cm": 60.5, "the same from each cell alone, µΩ·cm": [63.8, 62.5, 55.3], "the same from η of 0.2 to 0.6 eV, µΩ·cm": 61.0, "the same for the perfect crystal, which should give zero, µΩ·cm": 0.0, "states at the Fermi level, per eV and atom": 1.0, "the perfect crystal's states there": 1.2}, "PBEsol": {"the residual resistivity, in µΩ·cm": 57.1, "the same from each cell alone, µΩ·cm": [59.6, 59.3, 52.3], "the same from η of 0.2 to 0.6 eV, µΩ·cm": 57.6, "the same for the perfect crystal, which should give zero, µΩ·cm": 0.0, "states at the Fermi level, per eV and atom": 1.1, "the perfect crystal's states there": 1.3}, "LDA": {"the residual resistivity, in µΩ·cm": 55.4, "the same from each cell alone, µΩ·cm": [57.8, 58.0, 50.5], "the same from η of 0.2 to 0.6 eV, µΩ·cm": 55.9, "the same for the perfect crystal, which should give zero, µΩ·cm": 0.0, "states at the Fermi level, per eV and atom": 1.1, "the perfect crystal's states there": 1.3}}, "the methods' range, as % of their mean": 9, "the resistivity over the number of defects for each 100 of all the sites, µΩ·cm": {"r²SCAN": 5.0, "PBEsol": 4.8, "LDA": 4.6}, "each element's rough share of the states at the Fermi level within the atoms' spheres, in r²SCAN, %": {"Ta": 100, "Mg": 0}, "the relaxed cells, in PBEsol": {"density, g/cm³": 15.2, "the perfect crystal's density, g/cm³": 17.1, "swelling over the perfect crystal with as many sites, % by volume (unsure by 0.5 points or more)": 1.1, "the largest principal strain of any cell against the perfect crystal, at equal volumes, % (unsure by up to 2 points)": 0.3, "rms move of the atoms from their sites, Å": 0.07, "shortest and typical distance from an atom of the first element to the nearest of the second, Å": {"Mg–Mg": [2.79, 3.08], "Mg–Ta": [2.81, 2.88], "Ta–Ta": [2.67, 2.78]}}, "the first cell": {"vectors, Å": [[-3.267, -6.561, -13.173], [3.272, -13.122, 6.585], [-14.765, -1.642, 4.956]], "atoms, Å": [["Mg", -1.63, -14.77, -8.23], ["Mg", -13.09, -13.06, -6.57], ["Mg", -13.08, -19.72, 0.13], ["Mg", -9.8, -16.4, -3.24], ["Mg", -14.75, -14.78, -1.63], ["Mg", -9.82, -9.82, -6.59], ["Mg", -1.65, -8.18, -8.21], ["Mg", -0.02, -13.17, -3.31], ["Mg", -6.56, -16.42, 3.29], ["Mg", 0.0, -13.12, 0.02], ["Mg", -14.79, -8.2, -1.65], ["Mg", -13.16, -9.88, -0.05], ["Mg", -3.27, -6.59, -3.31], ["Mg", -3.26, -13.14, 3.3], ["Mg", -13.14, -9.85, 3.33], ["Mg", -11.46, -11.46, 4.99], ["Mg", -3.28, -6.58, 0.0], ["Mg", -6.59, -13.14, 6.59], ["Mg", -9.93, -6.51, 3.23], ["Mg", -6.53, -6.55, 3.26], ["Mg", -1.62, -1.64, -1.65], ["Mg", -9.83, -13.15, 9.86], ["Mg", -6.55, -9.76, 6.54], ["Mg", -1.65, -8.2, 4.94], ["Ta", -9.88, -19.66, -3.3], ["Ta", -8.12, -18.09, -4.9], ["Ta", -6.6, -16.45, -6.53], ["Ta", -6.56, -19.69, -3.27], ["Ta", -4.98, -18.06, -4.92], ["Ta", -3.25, -16.5, -6.52], ["Ta", -1.64, -18.03, -4.92], ["Ta", -14.75, -14.74, -4.97], ["Ta", -14.76, -18.1, -1.58], ["Ta", -13.08, -16.45, -3.33], ["Ta", -11.48, -14.72, -4.88], ["Ta", -9.83, -13.13, -6.62], ["Ta", -8.1, -11.49, -8.24], ["Ta", -6.54, -9.81, -9.88], ["Ta", -4.91, -8.2, -11.52], ["Ta", -11.49, -18.04, -1.61], ["Ta", -8.14, -14.67, -4.94], ["Ta", -6.58, -13.08, -6.54], ["Ta", -4.93, -11.48, -8.24], ["Ta", -3.29, -9.83, -9.92], ["Ta", -8.18, -18.11, -1.59], ["Ta", -6.56, -16.39, -3.3], ["Ta", -4.92, -14.77, -4.94], ["Ta", -3.3, -13.03, -6.5], ["Ta", -1.69, -11.46, -8.28], ["Ta", -4.94, -18.06, -1.64], ["Ta", -3.3, -16.42, -3.29], ["Ta", -1.75, -14.83, -4.95], ["Ta", -0.05, -16.35, -3.26], ["Ta", -16.4, -9.79, -6.54], ["Ta", -14.69, -8.27, -8.21], ["Ta", -14.78, -11.45, -4.91], ["Ta", -13.07, -9.87, -6.58], ["Ta", -11.53, -8.19, -8.29], ["Ta", -13.12, -13.1, -3.32], ["Ta", -11.41, -11.52, -4.88], ["Ta", -8.17, -8.15, -8.28], ["Ta", -6.52, -6.55, -9.89], ["Ta", -13.06, -16.52, -0.02], ["Ta", -11.54, -14.76, -1.59], ["Ta", -9.83, -13.15, -3.26], ["Ta", -8.18, -11.53, -4.89], ["Ta", -6.55, -9.83, -6.57], ["Ta", -4.92, -8.17, -8.18], ["Ta", -3.36, -6.59, -9.88], ["Ta", -11.42, -18.02, 1.71], ["Ta", -9.85, -16.39, 0.02], ["Ta", -8.14, -14.72, -1.56], ["Ta", -6.55, -13.12, -3.26], ["Ta", -4.94, -11.48, -4.91], ["Ta", -3.31, -9.89, -6.56], ["Ta", -8.23, -18.09, 1.59], ["Ta", -6.58, -16.41, 0.0], ["Ta", -4.92, -14.76, -1.6], ["Ta", -3.28, -13.15, -3.31], ["Ta", -1.7, -11.43, -4.94], ["Ta", -3.32, -16.41, 0.0], ["Ta", -1.74, -14.82, -1.61], ["Ta", 0.0, -16.4, -0.01], ["Ta", -14.6, -8.28, -4.92], ["Ta", -13.12, -6.57, -6.57], ["Ta", -14.78, -11.63, -1.68], ["Ta", -13.06, -9.91, -3.3], ["Ta", -11.52, -8.18, -4.88], ["Ta", -9.82, -6.59, -6.58], ["Ta", -13.04, -13.06, 0.05], ["Ta", -11.45, -11.53, -1.73], ["Ta", -9.81, -9.83, -3.27], ["Ta", -8.16, -8.13, -4.89], ["Ta", -6.55, -6.56, -6.59], ["Ta", -4.91, -4.89, -8.21], ["Ta", -13.06, -16.48, 3.32], ["Ta", -11.49, -14.77, 1.65], ["Ta", -9.86, -13.13, 0.01], ["Ta", -8.2, -11.5, -1.64], ["Ta", -6.57, -9.85, -3.29], ["Ta", -4.96, -8.23, -4.97], ["Ta", -3.32, -6.54, -6.53], ["Ta", -9.86, -16.41, 3.3], ["Ta", -8.21, -14.73, 1.61], ["Ta", -6.57, -13.1, 0.02], ["Ta", -4.9, -11.47, -1.63], ["Ta", -3.29, -9.83, -3.27], ["Ta", -1.62, -8.35, -4.94], ["Ta", -4.91, -14.74, 1.59], ["Ta", -3.26, -13.13, 0.01], ["Ta", -1.69, -11.41, -1.61], ["Ta", -0.05, -9.93, -3.3], ["Ta", -1.64, -14.87, 1.66], ["Ta", 1.64, -14.83, 1.67], ["Ta", -16.45, -6.5, -3.31], ["Ta", -13.07, -6.55, -3.31], ["Ta", -11.41, -8.16, -1.67], ["Ta", -9.84, -6.55, -3.3], ["Ta", -8.16, -4.98, -4.98], ["Ta", -13.06, -13.14, 3.24], ["Ta", -11.41, -11.5, 1.66], ["Ta", -9.85, -9.86, 0.01], ["Ta", -8.18, -8.2, -1.62], ["Ta", -6.56, -6.57, -3.27], ["Ta", -4.97, -4.87, -4.95], ["Ta", -11.49, -14.74, 4.97], ["Ta", -9.86, -13.16, 3.26], ["Ta", -8.21, -11.47, 1.67], ["Ta", -6.57, -9.85, -0.01], ["Ta", -5.02, -8.25, -1.63], ["Ta", -1.66, -4.85, -4.94], ["Ta", -9.89, -16.4, 6.56], ["Ta", -8.27, -14.76, 4.92], ["Ta", -6.56, -13.14, 3.32], ["Ta", -4.97, -11.47, 1.65], ["Ta", -3.27, -9.83, 0.01], ["Ta", -1.56, -8.32, -1.66], ["Ta", -4.9, -14.79, 4.99], ["Ta", -1.64, -11.41, 1.67], ["Ta", -0.01, -9.88, 0.08], ["Ta", -1.62, -14.83, 4.97], ["Ta", -0.03, -13.06, 3.29], ["Ta", 1.65, -11.48, 1.73], ["Ta", -14.75, -4.96, -1.64], ["Ta", -14.81, -8.12, 1.67], ["Ta", -13.09, -6.56, 0.06], ["Ta", -11.51, -4.98, -1.61], ["Ta", -11.47, -8.22, 1.59], ["Ta", -9.85, -6.56, 0.0], ["Ta", -8.15, -4.93, -1.57], ["Ta", -6.57, -3.27, -3.29], ["Ta", -9.83, -9.78, 3.25], ["Ta", -8.22, -8.24, 1.59], ["Ta", -6.56, -6.57, 0.03], ["Ta", -5.0, -4.87, -1.65], ["Ta", -3.31, -3.31, -3.29], ["Ta", -11.48, -14.75, 8.16], ["Ta", -9.78, -13.17, 6.63], ["Ta", -8.24, -11.44, 4.86], ["Ta", -6.57, -9.82, 3.32], ["Ta", -4.91, -8.31, 1.66], ["Ta", -1.54, -4.9, -1.64], ["Ta", -8.21, -14.87, 8.24], ["Ta", -4.89, -11.47, 4.93], ["Ta", -3.33, -9.88, 3.27], ["Ta", -1.59, -8.24, 1.71], ["Ta", 0.01, -6.52, 0.09], ["Ta", -3.27, -13.11, 6.58], ["Ta", -1.62, -11.45, 4.98], ["Ta", 0.01, -9.94, 3.23], ["Ta", 0.0, -13.06, 6.63], ["Ta", 1.66, -11.48, 4.93], ["Ta", -14.72, -4.98, 1.63], ["Ta", -13.13, -6.59, 3.3], ["Ta", -11.54, -4.85, 1.59], ["Ta", -9.86, -3.27, -0.02], ["Ta", -13.2, -9.8, 6.65], ["Ta", -11.48, -8.19, 5.02], ["Ta", -8.2, -4.83, 1.59], ["Ta", -6.55, -3.26, 0.0], ["Ta", -11.37, -11.43, 8.16], ["Ta", -9.77, -9.73, 6.61], ["Ta", -8.29, -8.19, 4.86], ["Ta", -4.92, -4.8, 1.65], ["Ta", -3.28, -3.31, 0.01], ["Ta", -8.27, -11.41, 8.18], ["Ta", -4.82, -8.17, 4.9], ["Ta", -3.33, -6.51, 3.22], ["Ta", -1.66, -4.88, 1.67], ["Ta", 0.07, -3.27, 0.04], ["Ta", 0.01, -6.43, 3.25], ["Ta", -13.16, -3.24, 3.31], ["Ta", -13.1, -6.54, 6.59], ["Ta", -11.57, -4.81, 4.96], ["Ta", -9.84, -3.29, 3.3], ["Ta", -8.18, -1.68, 1.68], ["Ta", -8.22, -4.89, 4.9], ["Ta", -6.56, -3.28, 3.31], ["Ta", -4.93, -1.65, 1.65], ["Ta", -0.03, -19.65, -6.51]]}, "run_times": ["relaxations with the learned potential PET-MAD, and not DFT, 4 runs (200 atoms): 22 to 104 s each on 4 vCPUs (AMD EPYC).", "PBEsol relaxation, in VASP, 5 runs (200 atoms): 259 to 2,179 s each on 32 vCPUs (AMD EPYC).", "r²SCAN single point with optical matrix elements, in VASP, 6 runs (200 atoms): 2,436 to 5,708 s each on 32 vCPUs (AMD EPYC, Intel Xeon).", "PBEsol single point with optical matrix elements, in VASP, 6 runs (200 atoms): 925 to 2,586 s each on 32 vCPUs (AMD EPYC, Intel Xeon).", "LDA single point with optical matrix elements, in VASP, 6 runs (200 atoms): 1,363 to 3,453 s each on 32 vCPUs (AMD EPYC, Intel Xeon)."]}